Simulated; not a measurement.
{"formula": "Ta4Fe3", "space_group": "P6/mmm", "property": "magnetocrystalline anisotropy and orbital moments", "method": {"name": "r²SCAN with spin–orbit coupling, in the projected form, by second variation, summed by tetrahedra, without the spins' canting", "program": "dft", "known_error": "On 20 ferromagnetic metals in our tests, given their measured structures and orders, it had the measured easy direction for 16 and the anisotropy constant within a factor of two for 10, but another order can reverse its sign. r²SCAN has no unique form for spins that can tilt. On 60 random magnets with small cells, in the DFT code but with smearing, older PAW data and coarser k-meshes, the spin–orbit part in its multicollinear form, which we trust less, differed from the projected form's by a median of 21%, and had the other sign for 6."}, "notes": ["With so heavy an element, second variation can be a third off a self-consistent result.", "The anisotropy is for 0 K, and includes the dipolar energy. We haven't tested the orbital moments against measurements.", "An element's sites are numbered as they come in the structure.", "The remaining notes are on the crystal's structure and ground state.", "r²SCAN puts the magnetic metals Cr, Fe and Co too low in energy beside many of their compounds, so one that has been made can seem unstable, most of all where that element is among its competing phases.", "r²SCAN can give a metal moments that are too large, or that the real one lacks, and can choose the wrong order."], "structure": {"cell": {"a": 4.879, "c": 5.085}, "sites": [["Ta", "2c", "1/3", "2/3", 0], ["Ta", "2e", 0, 0, 0.2481], ["Fe", "3g", 0.5, 0, 0.5]], "relaxed_in": "r²SCAN", "starting_structure": "a calculated one, made by putting other elements into a structure from the Materials Project or the Crystallography Open Database and relaxing it with the learned potential PET-OMat"}, "values": {"anisotropy_constant_MJ_per_m3": -2.3, "anisotropy_energy_meV_per_magnetic_atom": -0.5, "easy_plane_at_right_angles_to": "c", "direction_is_clear_of_the_k_point_error": true, "field_that_turns_it_out_of_the_plane_T": 11, "spin_magnetisation_T": 0.54, "orbital_moments_μB": {"spins along c": {"Ta1": -0.006, "Ta2": -0.006, "Fe": 0.042}, "spins along a": {"Ta1": -0.03, "Ta2": -0.014, "Fe": 0.077}}}, "ground_state": {"method": "r²SCAN", "program": "dft", "energy_above_hull_meV_per_atom": 17, "magnetic_order": "ferromagnetic"}, "notes_on_the_results": {"notes": ["Spin–orbit coupling is added to the collinear state by second variation. In r²SCAN the spin moments within atomic spheres are Ta1 −0.18, Ta2 −0.15, Fe 2.10 μB.", "The spins lie in the plane at right angles to c. Along c they cost 0.50 meV per magnetic atom more, so K = −2.30 MJ/m³, to within about 0.18 from the k-points and how they are summed.", "In meV per magnetic atom, the energy along a less that along c is made of −0.372 from spin–orbit coupling in second variation with smearing, −0.078 from removing the smearing and −0.052 from the dipolar fields between the atoms (without a sample's shape). Half the change in each element's spin–orbit energy is Ta −0.312, Fe −0.167. That splits what two elements cause together equally between them, and would add up to the first part if second order were exact.", "Orbital moments are means over a site's atoms, projected on orthogonalised (Löwdin) atomic orbitals, in second variation, and positive where parallel to the atom's spin.", "As a magnet it has no easy axis, and so no magnetic hardness.", "The dipolar part is summed over the spin density of the run without spin–orbit coupling. It leaves out each atom's field on itself, taking an atom to be all the points that lie nearest to it.", "In its projected form, r²SCAN sees the spin density only along the direction that is being tested, so a tilt of the spins away from that direction has no exchange field. Symmetry lets the spins cant when they lie along some of these directions. The projected form leaves out the energy of that canting, which can exceed the whole anisotropy, and reverse its sign.", "The finest k-mesh has 13,824 points. The directions' energies are summed on it by tetrahedra, which have no smearing but converge more slowly with the k-mesh. The density, the spin and orbital moments and the elements' shares have a Gaussian smearing of 0.1 eV. The PAW data and the cutoff, of 561 eV, are the defaults of the DFT code."]}, "run_times": {"this_property": ["r²SCAN single point (7 atoms, 8×8×8 k-mesh, spin-polarised): 54 s on 4 vCPUs (Intel Xeon).", "NumPy and SciPy, dipolar sum over the spin density: 7 s on 4 vCPUs (Intel Xeon).", "r²SCAN single point with force-theorem magnetic anisotropy, continued from the converged state, 2 runs (7 atoms, 8×8×8 k-mesh, spin-polarised): 6.2 min (16×16×16 k-mesh for the non-self-consistent bands) and 15 min (24×24×24 k-mesh for the non-self-consistent bands) on 4 vCPUs (Intel Xeon).", "Together these used 88 vCPU-minutes."]}}